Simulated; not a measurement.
{"material": "amorphous Ge₃₇Te₃₉Se₂₄", "family": "selector and phase-change alloys", "design": {"base": "Ge", "second": "Te", "second_percent": 39, "third": "Se", "third_percent": 24, "fourth": null, "fourth_percent": 0}, "nominal_atomic_percent": {"Ge": 37.0, "Se": 24.0, "Te": 39.0}, "method": "One cell of this glass, which learned potentials quenched from the melt and DFT then relaxed. One cell's values scatter about the glass's. The melts were cooled under a load, which was chosen to bring six trial glasses near their measured densities. So fast a quench leaves more disorder than a real glass has, and the composition may really crystallise or unmix. VASP then calculated the cells in r²SCAN+rVV10 at one k-point, without spin. A cell counts as relaxed if no force is over 0.15 eV/Å. A learned potential proposes how the ions follow a strain or a field, and directions in which it slides are pinned. That can leave one cell's modulus a fifth too high. The moduli are Voigt's averages, an upper bound. Neighbours are counted within 0.4 Å of the sum of their covalent radii but not across four-membered rings, and their means are over the atoms. The mean bond length averages each kind of bond's median. The formation energy is from the elements' crystals and molecules, whose runs had their own cutoff and k-meshes, with no correction. The electrons' responses are plain r²SCAN's. The spectrum is of independent electrons on a finer mesh, with the empty bands raised by HSE06's shift. Tauc's line is fitted where α is 100,000 to 400,000 per cm. The index is at 1550 nm, from that spectrum alone. The index leaves out the defects' absorption, below the Tauc gap or under 0.25 eV in r²SCAN. A nearly gapless cell's index can be a fifth from the others'.", "check_against_measurements": {"summary": "Against measurements on chalcogenide films and glasses, this method's mean error, and its root-mean-square error in a change, were: density 3% low and 4% (32 cases, and 1 with no value); Young's modulus 14% low and 20% (32 cases); index 7% high and 11% (18 cases); dielectric constant κ 4% high and 24% (8 cases, and 2 with no value); Tauc gap 22% low and 29% (27 cases). Over amorphous materials of all sorts, they were 1% high and 2% for 50 bond lengths, and 1% high and 13% for 53 coordination numbers. Between like materials the Tauc gap did no better than predicting no change. There were too few cases to judge dielectric constant κ. No formation energy or thermal conductivity was compared.", "properties": {"density": {"bar": "met", "least_change_taken_as_resolved": "10%"}, "Young's modulus": {"bar": "missed, with an error in a change of 20%, against a bar of 13% and 44% for predicting no change", "least_change_taken_as_resolved": "22%"}, "refractive index": {"bar": "missed, with an error in a change of 11%, against a bar of 3.5% and 22% for predicting no change", "least_change_taken_as_resolved": "13%"}, "mean bond length": {"bar": "missed, with an error in a change of 2.7% among films, against a bar of 2% and 22% for predicting no change", "least_change_taken_as_resolved": "4%"}, "mean coordination number": {"bar": "missed, with an error in a change of 13% (15% among films), against a bar of 10% and 69% for predicting no change", "least_change_taken_as_resolved": "17%"}}, "failed": {"Tauc gap, between like materials": "an error in a change of 29%, against a bar of 9% and 24% for predicting no change"}}, "atoms_in_the_cell": {"Ge": 37, "Se": 24, "Te": 39}, "density_g_per_cm3": 4.997, "youngs_modulus_gpa": 21.993, "mean_coordination": 2.78, "mean_bond_length_angstrom": 2.562, "formation_energy_ev_per_atom": -0.039, "static_dielectric_constant": 17.464, "refractive_index": 3.62, "tauc_gap_ev": 0.688, "bulk_modulus_gpa": 16.893, "shear_modulus_gpa": 8.571, "electronic_dielectric_constant": 11.386, "hse06_gap_between_levels_at_gamma_ev": 0.902, "failures": [], "structure_from_the_learned_potential": {"cubic_cell_side_angstrom": 14.637, "positions_angstrom": {"Ge": [[5.142, 6.659, 5.899], [10.878, 1.107, 7.821], [5.567, 7.742, 2.362], [7.78, 14.155, 7.357], [11.219, 3.676, 4.142], [8.46, 3.589, 12.888], [12.474, 7.989, 5.418], [10.967, 11.21, 8.449], [3.469, 14.041, 2.868], [9.487, 12.258, 4.457], [5.058, 4.251, 5.064], [5.444, 12.869, 12.784], [8.797, 6.834, 5.686], [7.891, 4.773, 1.977], [2.009, 4.666, 10.428], [14.491, 5.462, 2.688], [4.749, 12.663, 6.021], [12.871, 5.202, 0.787], [3.919, 5.621, 9.025], [11.003, 0.449, 1.578], [1.721, 13.624, 4.569], [7.639, 1.808, 14.413], [3.91, 1.686, 11.715], [8.934, 11.885, 10.829], [14.626, 12.831, 1.429], [3.175, 10.54, 2.685], [12.233, 4.306, 9.559], [8.927, 8.573, 3.907], [1.639, 13.523, 11.059], [4.212, 11.216, 9.391], [8.767, 12.563, 0.068], [5.687, 4.94, 11.85], [14.273, 6.688, 11.868], [14.57, 1.49, 8.984], [10.93, 4.139, 12.617], [2.087, 2.639, 3.95], [2.274, 9.839, 11.401]], "Se": [[3.811, 1.724, 2.564], [9.499, 0.175, 13.989], [7.266, 13.485, 11.178], [14.273, 12.845, 3.79], [10.747, 13.111, 9.863], [8.566, 1.722, 8.029], [1.079, 11.609, 12.431], [6.551, 11.902, 0.232], [3.345, 7.234, 7.371], [7.09, 7.238, 7.23], [4.897, 8.643, 4.436], [2.578, 4.553, 5.141], [7.6, 2.268, 2.083], [0.162, 3.062, 2.572], [1.782, 7.691, 12.329], [1.672, 0.734, 12.535], [7.878, 10.554, 4.819], [2.094, 10.163, 9.071], [10.388, 5.331, 10.519], [2.454, 11.979, 6.056], [5.376, 6.821, 10.483], [11.565, 3.585, 7.36], [7.904, 8.15, 1.819], [1.645, 1.043, 5.751]], "Te": [[12.77, 2.092, 10.761], [9.821, 10.761, 13.07], [8.586, 4.381, 4.76], [2.356, 2.482, 8.943], [5.276, 0.762, 14.035], [2.579, 12.716, 0.81], [8.935, 9.811, 9.238], [10.974, 0.97, 4.864], [1.739, 6.981, 1.725], [10.96, 6.569, 14.164], [0.58, 9.243, 2.804], [10.753, 7.416, 7.289], [5.849, 10.809, 7.456], [4.213, 9.115, 0.622], [5.543, 12.565, 3.482], [8.344, 14.61, 4.594], [12.139, 12.585, 13.452], [14.479, 13.552, 9.132], [13.799, 2.315, 6.55], [11.004, 3.403, 1.333], [13.638, 10.612, 0.496], [11.546, 11.94, 6.001], [5.187, 5.187, 2.257], [14.434, 4.561, 13.412], [12.31, 8.303, 12.484], [5.355, 3.779, 7.905], [13.5, 0.257, 0.271], [11.426, 8.801, 3.192], [7.064, 3.052, 10.732], [13.784, 5.78, 5.163], [14.252, 9.583, 6.534], [3.438, 4.144, 12.872], [7.304, 5.801, 13.675], [13.078, 9.735, 9.013], [14.19, 6.033, 9.271], [3.896, 13.758, 9.813], [10.535, 12.14, 2.033], [4.907, 10.083, 11.649], [5.282, 0.424, 6.8]]}}, "structure_relaxed_by_dft": {"cubic_cell_side_angstrom": 14.7, "positions_angstrom": {"Ge": [[5.093, 6.684, 5.99], [10.813, 1.197, 7.865], [5.609, 7.827, 2.469], [7.806, 14.238, 7.108], [11.34, 3.75, 4.115], [8.509, 3.659, 13.02], [12.503, 7.963, 5.567], [10.983, 11.39, 8.459], [3.4, 14.062, 2.818], [9.711, 12.352, 4.45], [5.087, 4.26, 5.14], [5.54, 12.901, 13.051], [8.773, 6.87, 5.786], [8.004, 4.904, 2.023], [1.938, 4.557, 10.622], [14.558, 5.466, 2.768], [4.694, 12.693, 5.938], [12.966, 5.087, 0.826], [3.765, 5.708, 9.204], [11.305, 0.348, 1.619], [1.618, 13.611, 4.476], [7.736, 1.884, 14.567], [4.067, 1.654, 11.745], [8.911, 12.05, 10.884], [14.608, 12.769, 1.199], [3.126, 10.598, 2.647], [12.142, 4.366, 9.679], [8.94, 8.627, 4.032], [1.676, 13.684, 11.006], [4.168, 11.405, 9.348], [9.029, 12.752, 0.173], [5.782, 5.008, 11.877], [14.222, 6.689, 11.929], [14.59, 1.591, 9.223], [10.958, 4.141, 12.709], [2.035, 2.58, 4.0], [2.181, 9.882, 11.286]], "Se": [[3.712, 1.684, 2.543], [9.655, 0.272, 14.155], [7.267, 13.62, 11.356], [14.314, 12.673, 3.597], [10.627, 13.325, 9.841], [8.448, 1.736, 7.905], [1.191, 11.753, 12.442], [6.885, 11.837, 0.222], [3.281, 7.277, 7.454], [7.056, 7.099, 7.374], [4.998, 8.702, 4.583], [2.6, 4.498, 5.172], [7.63, 2.408, 2.16], [0.109, 3.052, 2.664], [1.705, 7.73, 12.222], [1.781, 0.763, 12.558], [8.09, 10.699, 4.968], [1.999, 10.414, 8.994], [10.368, 5.482, 10.697], [2.399, 11.992, 5.995], [5.382, 6.881, 10.531], [11.541, 3.69, 7.436], [7.93, 8.274, 1.919], [1.489, 0.949, 5.721]], "Te": [[12.524, 2.087, 10.829], [10.044, 11.039, 13.119], [8.661, 4.444, 4.756], [2.494, 2.512, 8.935], [5.416, 0.753, 14.172], [2.552, 12.725, 0.734], [8.961, 9.944, 9.307], [11.188, 1.077, 4.934], [1.746, 6.991, 1.75], [10.94, 6.404, 14.443], [0.573, 9.251, 2.813], [10.711, 7.504, 7.409], [5.848, 10.916, 7.454], [4.291, 9.149, 0.655], [5.508, 12.595, 3.42], [8.568, 0.009, 4.352], [12.73, 11.776, 12.541], [14.382, 13.674, 9.313], [13.78, 2.399, 6.702], [11.107, 3.226, 1.375], [13.782, 10.429, 0.239], [11.74, 12.247, 6.093], [5.301, 5.263, 2.365], [14.578, 4.6, 13.474], [12.248, 8.206, 12.769], [5.134, 3.736, 8.138], [13.622, 0.25, 0.229], [11.433, 8.637, 3.292], [7.153, 3.073, 10.831], [14.003, 5.872, 5.286], [14.247, 9.557, 6.704], [3.59, 4.114, 12.907], [7.337, 5.905, 13.739], [13.008, 9.817, 9.122], [14.149, 6.03, 9.341], [3.825, 13.945, 9.557], [10.768, 11.986, 2.046], [4.783, 10.131, 11.548], [5.296, 0.426, 6.583]]}}, "run_times": ["melt and quench on a learned NEP in LAMMPS, and an anneal on PET-MAD-S 1.6, 6 runs (100 atoms): 980 to 1,042 s each on 4 vCPUs (AMD EPYC).", "r²SCAN+rVV10 relaxation in VASP, 6 runs (100 atoms): 340 to 2,039 s each on 16 vCPUs (AMD EPYC, Intel Xeon).", "r²SCAN response to a field in VASP, 4 runs (100 atoms): 2,174 to 3,282 s each on 16 vCPUs (AMD EPYC, Intel Xeon).", "r²SCAN+rVV10 force constants in VASP, 3 runs (100 atoms): 490 to 536 s each on 16 vCPUs (AMD EPYC, Intel Xeon).", "r²SCAN+rVV10 elastic constants in VASP, 6 runs (100 atoms): 859 to 1,523 s each on 16 vCPUs (AMD EPYC, Intel Xeon).", "HSE06 levels in VASP, 4 runs (100 atoms): 156 to 259 s each on 16 vCPUs (AMD EPYC).", "r²SCAN optical spectrum in VASP, 4 runs (100 atoms): 583 to 807 s each on 16 vCPUs (AMD EPYC).", "r²SCAN+rVV10 force constants in VASP, with no result: 373 s on 16 vCPUs (AMD EPYC)."]}